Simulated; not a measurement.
{"formula": "CsNaNpF6", "space_group": "P-31c", "property": "magnetic ground state among collinear orders", "method": {"name": "r²SCAN", "program": "dft", "known_error": "On compounds of Ce, Yb and the actinides in our tests, it told rightly whether a magnet has a net moment or is an antiferromagnet in 29 of 41, and gave moments to 30 of 43 that have no magnetic order."}, "notes": ["The moments are spins alone, and a site's is that within a sphere whose radius is about 0.4 of its atom's shortest bond.", "The values with spin–orbit coupling rest on a further run, with no atom moved and the spins started along c. All the others leave it out. A small change in an actinide's spin doesn't show that the coupling matters little.", "A partly filled 5f shell has several states in r²SCAN, and a calculation can end in one that is up to 0.1 eV per atom above the lowest, with another gap and another ranking of the magnetic orders.", "The moments on neptunium are the spins alone, without the orbital moment, which opposes the spin and is usually as large or larger. The real moments on neptunium, and their order, may be quite different, or they may vanish.", "r²SCAN puts the filled 5f levels of neptunium too high and the empty ones too low, so the real gap may be much wider than r²SCAN's, as it was by 1.5 to 2 eV in our tests of three dioxides.", "With spin–orbit coupling a gap in r²SCAN is usually too narrow, so it needn't be nearer the real one than the gap without."], "caution": "Some of these results are doubtful; see the notes after them.", "structure": {"cell": {"a": 6.062, "c": 12.647}, "sites": [["Cs", "2b", 0, 0, 0], ["Na", "2c", "1/3", "2/3", 0.25], ["Np", "2d", "2/3", "1/3", 0.25], ["F", "12i", 0.0172, 0.3878, 0.6556]], "relaxed_in": "r²SCAN", "starting_structure": "a calculated one from the Alexandria database"}, "values": {"magnetic_order": "ferromagnetic", "kind_of_order_is_decided_in_this_method": false, "net_moment_μB_per_formula_unit": 3.0, "magnetisation_T": 0.17, "site_moments_μB": {"Np": 2.57}, "with_spin_orbit": {"sizes_of_spin_moments_μB": {"Np": 2.44}, "net_spin_moment_μB_per_formula_unit": 2.87}, "without_it_on_the_same_k_points": {"sizes_of_spin_moments_μB": {"Np": 2.57}, "net_spin_moment_μB_per_formula_unit": 3.0}, "list_of_orders": [{"order": "spins opposed in 2/3 of the Np–Np pairs at 6.03 Å and half at 7.28 Å", "energy_meV_per_magnetic_atom": -739}, {"order": "spins opposed in 2/3 of the Np–Np pairs at 6.03 Å and 2/3 at 7.28 Å", "energy_meV_per_magnetic_atom": -635}, {"order": "spins opposed in 2/3 of the Np–Np pairs at 6.03 Å and 1/3 at 7.28 Å", "energy_meV_per_magnetic_atom": -635}, {"order": "spins opposed in none of the Np–Np pairs at 6.03 Å and all at 7.28 Å", "energy_meV_per_magnetic_atom": -369}, {"order": "parallel spins", "energy_meV_per_magnetic_atom": 0}]}, "ground_state": {"method": "r²SCAN", "program": "dft", "energy_above_hull_meV_per_atom": 46}, "notes_on_the_results": {"notes": ["By their coarse meshes of k-points, the list's energies can be several meV off.", "The magnetic order is undecided, since the lowest states are too close to rank with confidence. One of them has opposed spins and no net moment, and the values are for another.", "This is the lowest state found from nine collinear starts. The list's distances and energies, per Np, are from rougher runs with fewer k-points, on the structure relaxed from parallel spins. With the two compared states relaxed and with the full k-points, the best other state lies within 0.1 meV per Np of it. The list leaves out further states, from +0.1 up. In the list, the states at −369 and 0 are metals.", "The list's differences are far larger than the final runs', so its states probably have other fillings of the orbitals, and those differences aren't couplings of the spins."]}}